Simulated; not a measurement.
{"formula": "RbTlAg2Cl6", "space_group": "R3", "property": "Bader charges", "method": {"name": "r²SCAN+rVV10, with Bader's analysis of the density", "program": "our DFT code", "known_error": "In our tests on over 100 crystals, our DFT code's and VASP's mean charges of an element differed by 0.01 e in the median, and by about 0.3 e at most, in perchlorates, where our DFT code's match a calculation with all the electrons."}, "notes": ["A Bader charge is not an oxidation state: in a salt it's usually smaller, and in an alloy it also counts how the atoms share the space.", "Our own script averages the atoms' charges, and gives any maximum of the density on a bond between two like atoms of a non-metal or metalloid to those atoms.", "The values leave out spin–orbit coupling.", "The remaining notes are on the crystal's structure and ground state.", "r²SCAN+rVV10 puts Cu's and Ag's filled d levels too high, so such a compound's gap is typically 1 to 2 eV too narrow, and can close."], "structure": {"cell": {"a": 6.941, "c": 19.178}, "sites": [["Rb", "3a", 0, 0, 0], ["Tl", "3a", 0, 0, 0.4681], ["Ag", "3a", 0, 0, 0.277], ["Ag", "3a", 0, 0, 0.8027], ["Cl", "9b", 0.0151, 0.3408, 0.2067], ["Cl", "9b", 0.0089, 0.5706, 0.0463]], "relaxed_in": "r²SCAN+rVV10", "starting_structure": "a calculated one from the Alexandria database"}, "values": {"mean_charges_e": {"Rb": 0.87, "Tl": 1.37, "Ag": 0.63, "Cl": -0.58}, "mean_basin_volumes_Å3": {"Rb": 27.7, "Tl": 18.4, "Ag": 19.8, "Cl": 29.7}}, "ground_state": {"method": "r²SCAN+rVV10", "program": "our DFT code", "energy_above_hull_meV_per_atom": 42, "magnetic_order": "none"}, "run_times": {"this_property": ["Our DFT code, r²SCAN+rVV10 single point with Bader charges (10 atoms, 162 k-points): 63 s on 4 vCPUs (Intel Xeon)."]}}